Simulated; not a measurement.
{"formula": "Ti3Ir", "space_group": "Immm", "property": "relaxed structure and formation energy", "method": {"name": "r²SCAN", "program": "dft", "known_error": "On alloys and other crystals with few anions or none in our tests, it missed measured formation enthalpies by 0.05 eV per atom and volumes by 1.5% on average. Its competing phases and elements may have used any of our builds. Put on one zero, their energies agreed within 0.13 meV per atom in nine of ten, but about one magnetic run in fifty ended in another state."}, "notes": ["A learned potential took the relaxation's first steps, and DFT finished it. No distortion of lower symmetry was looked for, except any that an order of spins or orbitals brings, so the crystal may be unstable against one.", "The values with spin–orbit coupling rest on a further run, with no atom moved and the spins started along c. All the others leave it out.", "The hull is built from a list of measured and predicted phases of these elements, in the same method. Most of those were relaxed by a learned potential and then loosely by DFT, which in a few left the potential's cell as it was.", "In our tests the cohesive energies of 22 transition metals missed by 0.4 eV per atom on average, and a compound carries its elements' errors in proportion.", "The states at the Fermi level are averaged over about 0.1 eV.", "A label such as Ti1 counts that element's sites, in the structure's order.", "The formation energy is relative to ω-Ti (lower in r²SCAN than its usual form) and fcc Ir."], "caution": "Some of these results are doubtful; see the notes after them.", "values": {"formation_energy_eV_per_atom": -0.609, "energy_above_hull_meV_per_atom": 5, "cohesive_energy_eV_per_atom": 5.9, "band_gap_eV": 0.0, "states_at_fermi_level_per_eV_per_atom": 0.85, "unenhanced_sommerfeld_coefficient_mJ_per_K2_per_mol_of_atoms": 1.99, "density_g_per_cm3": 8.94, "volume_Å3_per_atom": 15.6, "magnetic_order": "antiferromagnetic", "kind_of_order_is_decided_in_this_method": false, "net_moment_μB_per_formula_unit": 0.0, "formation_energy_with_spin_orbit_eV_per_atom": -0.609, "band_gap_with_spin_orbit_eV": 0.0, "states_at_fermi_level_with_spin_orbit_per_eV_per_atom": 0.84, "dimensions_of_bonding": 3, "is_polar": false, "nearest_neighbours_Å": {"Ti–Ir": 2.67}, "neighbours": {"Ti1": "4 Ir at 2.70 Å and 10 Ti (4 at 2.85, 2 at 3.08 and 4 at 3.10 Å)", "Ti2": "4 Ir (2 at 2.67 and 2 at 3.26 Å) and 10 Ti at 2.71 to 3.10 Å", "Ir": "12 Ti (4 at 2.67, 4 at 2.70 and 4 at 3.26 Å) and 2 Ir at 3.08 Å"}, "lowest_mixture_of_other_formulas": [{"formula": "Ti2Ir", "space_group": "I4/mmm", "share_of_atoms": 0.75, "formation_energy_eV_per_atom": -0.781, "structure_is_by_analogy": true}, {"formula": "Ti", "share_of_atoms": 0.25}], "energy_above_that_mixture_meV_per_atom": -24}, "measured": ["Measured on Ti3Ir (Pm-3n): Sommerfeld coefficient 5.62 mJ/(K² mol of atoms) (from the heat capacity, on a polycrystal).", "Measured on Ti3Ir (A15, Pm-3n): band gap 0 eV (a metal, no gap).", "Measured on Ti3Ir (Pm-3n): band gap 0 eV (a metal, no gap).", "Measured on Ti3Ir (Pm-3n): volume 15.71 Å³/atom (diffraction).", "Measured on Ti3Ir (Pm-3n): volume 15.64 Å³/atom (diffraction)."], "structure": {"cell": {"a": 3.083, "b": 4.425, "c": 9.148}, "sites": [["Ti", "2a", 0, 0, 0], ["Ti", "4j", 0.5, 0, 0.2619], ["Ir", "2c", 0.5, 0.5, 0]], "relaxed_in": "r²SCAN", "before_relaxation": {"source": "a calculated one from the Alexandria database", "space_group": "Immm", "cell": {"a": 3.076, "b": 4.456, "c": 9.17}, "sites": [["Ti", "2a", 0, 0, 0], ["Ti", "4j", 0.5, 0, 0.2606], ["Ir", "2c", 0.5, 0.5, 0]]}}, "notes_on_the_results": {"notes": ["The crystal lies 5 meV per atom above another structure of this formula, a measured one (COD 1537950) in space group Pm-3n. That structure has a formation energy of −0.614 eV per atom and 15.6 Å³ per atom, and is listed with 8 atoms in its primitive cell. On its own mesh of k-points, that structure's gap is zero in r²SCAN.", "The magnetic order is undecided, since the lowest states are too close to rank with confidence. Only some starts reach its moments, and DFT often gives such a metal moments that the real one lacks, so this one's may not be real."]}, "run_times": {"relaxation_and_ground_state": ["The learned potential PET-MAD, first guess at the structure, which DFT may not use (4 atoms): 11 s on 4 vCPUs (AMD EPYC).", "r²SCAN single point, 22 runs: from 6 s (4 atoms, 576 k-points, light settings) to 32 s (8 atoms, 240 k-points, spin-polarised, light settings) on 4 vCPUs (AMD EPYC), summing to 5.9 min.", "r²SCAN single point (8 atoms, 2,048 k-points, spin-polarised): 56 s on 16 vCPUs (AMD EPYC).", "r²SCAN relaxation, 8 runs: from 8 s (4 atoms, 3,645 k-points, 6 steps) to 1.8 min (8 atoms, 2,048 k-points, spin-polarised, 5 steps) on 16 vCPUs (AMD EPYC), summing to 4.0 min.", "r²SCAN single point with band energies (8 atoms, 2,048 k-points, bands at 476 k-points, spin-polarised): 73 s on 16 vCPUs (AMD EPYC).", "r²SCAN single point with density of states (8 atoms, 180 k-points, 1,440-point k-mesh for the density of states, spin-polarised): 16 s on 16 vCPUs (AMD EPYC).", "r²SCAN+SOC single point with density of states (8 atoms, 180 k-points, 1,440-point k-mesh for the density of states): 56 s on 16 vCPUs (AMD EPYC).", "Together these used 2.4 vCPU-hours."]}}